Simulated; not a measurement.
{"formula": "Ag4Ge2Te5", "space_group": "R-3m", "property": "Bader charges", "method": {"name": "r²SCAN+rVV10, with Bader's analysis of the density", "program": "our DFT code", "known_error": "In our tests on over 100 crystals, our DFT code's and VASP's mean charges of an element differed by 0.01 e in the median, and by about 0.3 e at most, in perchlorates, where our DFT code's match a calculation with all the electrons."}, "notes": ["Sites are numbered by element in the order of the structure's list, and are given only where an element's atoms differ by 0.05 e or more.", "A Bader charge is not an oxidation state: in a salt it's usually smaller, and in an alloy it also counts how the atoms share the space.", "Our own script averages the atoms' charges, and gives any maximum of the density on a bond between two like atoms of a non-metal or metalloid to those atoms.", "Electrons between the atoms, as in an electride, count as an atom's unless the density has a maximum there.", "The values leave out spin–orbit coupling."], "structure": {"cell": {"a": 4.239, "c": 57.159}, "sites": [["Ag", "6c", 0, 0, 0.0832], ["Ag", "6c", 0, 0, 0.1809], ["Ge", "6c", 0, 0, 0.3629], ["Te", "3a", 0, 0, 0], ["Te", "6c", 0, 0, 0.1304], ["Te", "6c", 0, 0, 0.2746]], "relaxed_in": "r²SCAN+rVV10", "starting_structure": "a calculated one from the Alexandria database"}, "values": {"mean_charges_e": {"Ag": 0.14, "Ge": 0.45, "Te": -0.29}, "charges_of_unlike_sites_e": {"Te1": -0.41, "Te2": -0.18, "Te3": -0.35}, "mean_basin_volumes_Å3": {"Ag": 22.7, "Ge": 19.8, "Te": 33.2}}, "ground_state": {"method": "r²SCAN+rVV10", "program": "our DFT code", "energy_above_hull_meV_per_atom": 89, "magnetic_order": "none"}, "run_times": {"this_property": ["Our DFT code, r²SCAN+rVV10 single point with Bader charges (11 atoms, 361 k-points): 10 s on 16 vCPUs (Intel Xeon)."]}}